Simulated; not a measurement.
{"formula": "ScZr6Co2", "space_group": "Immm", "property": "orbital make-up of the electronic states", "method": {"name": "r²SCAN, with Löwdin's projections of the states", "program": "our DFT code", "known_error": "In our tests on 61 crystals, our DFT code and VASP agreed within 0.05 eV on a centre and 1 point on a share nine times in ten, but another choice of orbitals often changes a share by 10 to 60% of itself, and typically moves a centre by 0.1 eV, or by 0.3 for an early metal's d and 0.7 for a metal's p."}, "notes": ["Our DFT code projects the states on free atoms' orbitals, made orthogonal by Löwdin's method, and our own script averages over energy, so counts and shares are approximate.", "A shell's centre is the mean energy of the middle 80% of its filled states, over all its element's atoms, and its marks are the means around their 10% and 90% points. Its count includes its share of the bonds, so a formally empty shell has one too.", "Energies are from the Fermi level, and states are counted down to −12 eV, or −17 for Sc 3d and Zr 4d. A shell may have gaps between its marks, so its centre is a mean and needn't be a level. Weight in a distant band can pull a mark far out, and the centre too.", "Densities of states are of both spins, and are converged to about 5%, except beside narrow peaks and in dips. Those at the Fermi level are averaged over about 0.1 eV, so beside a steep edge they take in its tail.", "The rest of the states lies in shells that aren't named, such as most elements' outer s, or in no orbital, as between the atoms. Most metals' empty p shells aren't projected on, so their neighbours' counts and shares take in part of that weight.", "The d shell of Sc is wide enough to take in part of the neighbours' states, so its weight in the filled states and at the Fermi level can be too high.", "The remaining notes are on the crystal's structure and ground state.", "r²SCAN puts the magnetic metals Cr, Fe and Co too low in energy beside many of their compounds, so one that has been made can seem unstable, most of all where that element is among its competing phases."], "structure": {"cell": {"a": 8.048, "b": 9.477, "c": 9.601}, "sites": [["Sc", "2a", 0, 0, 0], ["Sc", "2c", 0.5, 0.5, 0], ["Zr", "8l", 0, 0.2196, 0.2209], ["Zr", "8m", 0.2979, 0, 0.3079], ["Zr", "8n", 0.3074, 0.1989, 0], ["Co", "4g", 0, 0.3594, 0], ["Co", "4j", 0.5, 0, 0.1232]], "relaxed_in": "r²SCAN", "starting_structure": "a calculated one from the Alexandria database"}, "values": {"filled_shells": {"Sc 3d": {"electrons_per_atom": 1.8, "centre_eV": -1.05, "lower_mark_eV": -2.7, "upper_mark_eV": -0.1}, "Zr 4d": {"electrons_per_atom": 3.1, "centre_eV": -1.58, "lower_mark_eV": -3.1, "upper_mark_eV": -0.3}, "Co 3d": {"electrons_per_atom": 7.9, "centre_eV": -2.0, "lower_mark_eV": -3.0, "upper_mark_eV": -0.9}}, "states_at_the_fermi_level_per_eV_per_atom": 1.2, "mean_states_per_eV_per_atom_in_ranges_from_the_fermi_level": {"−1.5 to 0 eV": 1.24, "−0.3 to 0 eV": 1.32, "0 to 0.3 eV": 1.04, "0 to 1.5 eV": 1.12}, "shares_at_the_fermi_level_percent": {"Zr 4d": 65, "Sc 3d": 12, "Co 3d": 12, "the rest": 12}, "states_at_the_fermi_level_per_eV_per_atom_of_its_element": {"Sc 3d": 1.27, "Zr 4d": 1.16, "Co 3d": 0.63}}, "ground_state": {"method": "r²SCAN", "program": "our DFT code", "energy_above_hull_meV_per_atom": 127, "magnetic_order": "none"}, "notes_on_the_results": {"notes": ["Within 1.5 eV of the Fermi level the density of states, per eV and atom and averaged over about 0.1 eV, is highest (1.49) at +0.85 eV. Within 1.5 eV of the Fermi level it is lowest (0.88) at +1.45 eV."]}, "run_times": {"this_property": ["Our DFT code, r²SCAN single point with density of states (18 atoms, 6×6×6 k-mesh, 11×11×11 k-mesh for the density of states): 88 s on 16 vCPUs (Intel Xeon)."]}}